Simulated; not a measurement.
{"formula": "Sc3Pd2Zn", "space_group": "P4/mmm", "property": "relaxed structure and formation energy", "method": {"name": "r²SCAN", "program": "dft", "known_error": "On alloys and other crystals with few anions or none in our tests, it missed measured formation enthalpies by 0.05 eV per atom and volumes by 1.5% on average. Its competing phases and elements may have used any of our builds. Put on one zero, their energies agreed within 0.13 meV per atom in nine of ten, but about one magnetic run in fifty ended in another state."}, "notes": ["A learned potential took the relaxation's first steps, and DFT finished it. No distortion of lower symmetry was looked for, except any that an order of spins or orbitals brings, so the crystal may be unstable against one.", "The hull is built from a list of measured and predicted phases of these elements, in the same method. Most of those were relaxed by a learned potential and then loosely by DFT, which in a few left the potential's cell as it was.", "In our tests the cohesive energies of 22 transition metals missed by 0.4 eV per atom on average, and a compound carries its elements' errors in proportion.", "The states at the Fermi level are averaged over about 0.1 eV.", "A label such as Sc1 counts that element's sites, in the structure's order.", "The formation energy is relative to hcp Sc (ferromagnetic in r²SCAN, unlike the real metal; the moments lower that metal by about 40 meV per Sc atom), fcc Pd (ferromagnetic in r²SCAN, unlike the real metal; the moments lower that metal by about 10 meV per Pd atom) and hcp Zn.", "Our list of phases has no other structure of this formula, so none was compared."], "structure": {"cell": {"a": 3.321, "c": 9.809}, "sites": [["Sc", "1a", 0, 0, 0], ["Sc", "2g", 0, 0, 0.3301], ["Pd", "2h", 0.5, 0.5, 0.1655], ["Zn", "1d", 0.5, 0.5, 0.5]], "relaxed_in": "r²SCAN", "before_relaxation": {"source": "a calculated one from the Open Quantum Materials Database", "space_group": "P4/mmm", "cell": {"a": 3.346, "c": 9.823}, "sites": [["Sc", "1a", 0, 0, 0], ["Sc", "2g", 0, 0, 0.3307], ["Pd", "2h", 0.5, 0.5, 0.1661], ["Zn", "1d", 0.5, 0.5, 0.5]]}}, "values": {"formation_energy_eV_per_atom": -0.747, "energy_above_hull_meV_per_atom": 0, "cohesive_energy_eV_per_atom": 4.37, "band_gap_eV": 0.0, "states_at_fermi_level_per_eV_per_atom": 0.58, "unenhanced_sommerfeld_coefficient_mJ_per_K2_per_mol_of_atoms": 1.36, "density_g_per_cm3": 6.34, "volume_Å3_per_atom": 18.03, "magnetic_order": "none", "dimensions_of_bonding": 3, "is_polar": false, "nearest_neighbours_Å": {"Sc–Pd": 2.85, "Sc–Zn": 2.88}, "neighbours": {"Sc1": "8 Pd at 2.85 Å and 6 Sc (2 at 3.24 and 4 at 3.32 Å)", "Sc2": "4 Pd at 2.85 Å, 4 Zn at 2.88 Å and 6 Sc (1 at 3.24, 4 at 3.32 and 1 at 3.33 Å)", "Pd": "8 Sc at 2.85 Å, 5 Pd (1 at 3.25 and 4 at 3.32 Å) and 1 Zn at 3.28 Å", "Zn": "8 Sc at 2.88 Å, 2 Pd at 3.28 Å and 4 Zn at 3.32 Å"}, "lowest_mixture_of_other_formulas": [{"formula": "Sc2PdZn", "space_group": "P4/mmm", "share_of_atoms": 0.667, "formation_energy_eV_per_atom": -0.663, "structure_is_from": "OQMD"}, {"formula": "ScPd", "space_group": "Pm-3m", "share_of_atoms": 0.333, "formation_energy_eV_per_atom": -0.908, "structure_is_from": "the Materials Project"}], "energy_above_that_mixture_meV_per_atom": -2}, "notes_on_the_results": {"notes": ["The relaxed crystal is itself among the listed phases, one from OQMD.", "No lower state came from starting with parallel spins."]}, "run_times": {"relaxation_and_ground_state": ["The learned potential PET-MAD, first guess at the structure, which DFT may not use (6 atoms): 9 s on 4 vCPUs (AMD EPYC).", "r²SCAN single point, 5 runs (6 atoms): from 6 s (288 k-points, light settings) to 10 s (864 k-points) on 4 vCPUs (AMD EPYC), summing to 43 s.", "r²SCAN relaxation (6 atoms, 384 k-points, 5 steps): 19 s on 4 vCPUs (AMD EPYC).", "r²SCAN relaxation (6 atoms, 864 k-points, 4 steps): 9 s on 16 vCPUs (AMD EPYC).", "r²SCAN single point with band energies (6 atoms, 392 k-points, bands at 205 k-points): 18 s on 4 vCPUs (AMD EPYC).", "Together these used 8.3 vCPU-minutes."]}}